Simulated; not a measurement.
{"formula": "Ba2Y2O5", "space_group": "C2/m", "property": "point defect", "of": {"defect": "Ba on Y's site"}, "method": {"name": "r²SCAN supercell at one k-point, searched from several starting structures in PBEsol, relaxed in VASP, given its energies by single points in our DFT code, corrected for its size, and set against HSE06's band edges", "program": "VASP 6.6.1 for the supercells' structures, with our DFT code for their energies, our DFT code for the band edges and the permittivity, and pydefect 0.10.1 for the correction", "known_error": "This sort of defect wasn't checked systematically, but donors' levels deeper than 0.1 eV were 0.4 eV from measured ones on average, and anion vacancies' 0.6 eV, and localised holes were up to 0.8 eV too deep; formation energies were 0.5 eV off for Schottky and Frenkel pairs, nearly all in halides, and a like calculation of neutral oxygen vacancies was 0.8 eV off. All those tests but the oxygen vacancies' had VASP's energies for the supercells, and not our DFT code's. The cells weren't relaxed again in our DFT code, which would usually change the energies only slightly. A capture's relaxation and emission peak are more sensitive to that."}, "notes": ["Charges from +1 to −1 were calculated, in a supercell of 72 atoms whose images lie 11.1 Å apart. There, at one mean-value k-point, away from Γ, VASP relaxed ten defect structures with PBEsol, and then, with r²SCAN, the best at each charge that the defect held. A relaxation stops, often at its first step in the second functional, once it is predicted to gain under 4 meV more in the first or 8 meV in the second, and that gain is counted. One that runs out of steps may have up to 50 meV left. The size correction (after Kumagai and Oba) uses a static permittivity of 13.9 to 19.9 by axis.", "The remaining notes are on the crystal's structure and ground state.", "The gap in r²SCAN is typically 20 to 30% too narrow, by our tests."], "caution": "Some of these results are doubtful; see the notes after them.", "structure": {"cell": {"a": 12.346, "b": 4.299, "c": 7.082, "beta": 123.71}, "sites": [["Ba", "4i", 0.3702, 0, 0.0214], ["Y", "4i", 0.1125, 0, 0.4132], ["O", "2a", 0, 0, 0], ["O", "4i", 0.1133, 0, 0.7265], ["O", "4i", 0.3442, 0, 0.6188]], "relaxed_in": "r²SCAN", "starting_structure": "a calculated one from the Alexandria database"}, "values": {"host_band_gap_eV": 4.35, "stable_charges": [0, -1], "further_charges_may_be_stable": true, "transition_levels": [{"charges": "0/-1", "above_valence_band_eV": 1.31, "below_conduction_band_eV": 3.04, "kind": "hole localised at the defect"}], "formation_energy_with_fermi_level_at_valence_band_top_eV": {"+1": null, "0": 0.88, "-1": 2.19}, "formation_energy_with_fermi_level_in_mid_gap_eV": 0.02, "growth_for_these_energies": {"favours_the_defect": "most", "chemical_potentials_from_elements_at_0_K_eV": {"Ba": -4.42, "Y": -8.14}, "in_equilibrium_with": ["the phases into which the crystal would decompose, in its place", "O₂ gas at 1000 K and 1 bar", "solid BaO from the Materials Project", "solid BaY₂O₄ from the Materials Project"]}, "opposite_growth": {"chemical_potentials_from_elements_at_0_K_eV": {"Ba": -0.06, "Y": -1.6}, "in_equilibrium_with": ["the phases into which the crystal would decompose, in its place", "solid BaO from the Materials Project", "solid BaY₂O₄ from the Materials Project", "solid Ba₂O from our own calculations"], "adds_to_formation_energy_eV": 2.18}, "unpaired_electrons": {"0": 1, "-1": 0}, "capture_of_a_carrier": {"charge_before": 0, "captures": "electron", "zero_phonon_line_eV": 3.04, "relaxation_energy_eV": 1.05, "mean_phonon_energy_meV": 47, "huang_rhys_factor": 22.3, "classical_barrier_to_nonradiative_capture_eV": 0.94, "emission_peak_if_radiative_eV": 1.99, "emission_width_at_300_K_eV": 0.62}}, "ground_state": {"method": "r²SCAN", "program": "our DFT code", "energy_above_hull_meV_per_atom": 56, "magnetic_order": "none"}, "notes_on_the_results": {"notes": ["Aligned by the mean electrostatic potential, HSE06's valence-band top lies 0.74 eV below r²SCAN's, and its conduction-band bottom 0.34 eV above r²SCAN's, whose gap is 3.28 eV with the supercell's settings. Unless it is said below, a deep level stays put while those edges move, so its depth changes by that edge's shift.", "The formation energies and levels are from single points in our DFT code with r²SCAN, at the same k-point, on the structures that VASP relaxed: the perfect cell's and the defect's at charges of +1 and −1, and also as the trapped hole distorts it. The elements' energies are our DFT code's too, as the chemical potentials are. The structures, the spins, the orbitals that decide which states count and the relaxation that follows a capture are VASP's. So are r²SCAN's own gap and band edges above, and the energy by which the perfect crystal traps a carrier, which therefore compares only roughly with the energies here.", "At the level (0/−1) the hole is localised on a pair of O that were 2.80 Å apart. Its energy is taken from the orbital that it empties, in the distorted cell with that orbital filled, since r²SCAN would spread it out, and moves with the valence-band top from r²SCAN to HSE06. It isn't known whether the defect can turn positive, since no starting structure put a second hole into the first one's distortion.", "At a charge of −1, it has 6 O at 2.50 to 2.69 Å, where Y had 6 O at 2.21 to 2.45 Å. At a charge of 0 the defect has the localised hole. It is shared by two O, which close from 2.80 to 2.47 Å and hold 50% and 30% of its orbital.", "At a charge of +1 it or the atoms near it can rearrange, but the best such structure that was found didn't come out stable: it has 6 O at 2.48 to 2.62 Å, where Y had 6 O at 2.21 to 2.45 Å, and lies 0.3 Å off the site, and one O atom has moved 0.9 Å off its site, and two O have formed a bond of 1.54 Å.", "These energies put the crystal 56 meV per atom above its competing phases of other formulas, so it is taken as level with them, which narrows the chemical potentials' range or fixes them.", "At a charge of 0 the defect can capture an electron from the conduction-band bottom, which frees 3.04 eV. The atoms then move, by 3.2 amu^½ Å in mass-weighted distance, and give 1.05 eV to phonons, so the emission peaks at 1.99 eV. Of that relaxation, 0.34 eV is the correction for the cell's size, mostly for the ions' polarisation beyond it. The motion and its forces are only those within the cell. By the forces that set off that motion, the phonons' mean energy is 47 meV, and so the Huang–Rhys factor is 22. That makes the band 0.52 eV wide at half its height in the cold, and 0.62 eV at 300 K. The two states' parabolas cross 0.94 eV up, which is the classical barrier to capture without light. Any error in HSE06's gap passes into these energies. Stiff modes rule the phonons' mean energy, so the Huang–Rhys factor is a lower bound. In our tests in GaN, this method's emission peaks were 0.15 to 0.9 eV too low.", "By this method a hole also traps itself in the perfect crystal, by 0.54 eV, so no more than the rest of its depth binds it to the defect.", "O₂ is taken as no richer than at 1000 K and 1 bar, and all else is at 0 K. With the Fermi level less than 2.16 eV below the conduction-band bottom its energy is below zero, so it would form until it had pushed the Fermi level back. No growth is in equilibrium with so unstable a crystal. Its own atoms' chemical potentials are on average 0.06 eV higher than those that are used, and one element's may be many times that, which would shift the formation energies, but not the levels.", "Only the nearest neighbours are listed, so longer bonds may be left out. HSE06 often makes so wide a gap too narrow, by a few tenths of an eV or, in the widest, by over 2 eV, so levels may lie further from one edge or both than is given, and one just inside the true gap may be missed. The edges' error also passes into the formation energies of charged states, and of those with a shallow or localised carrier.", "With two or more holes, this defect may have a lower structure than the search found, since two O atoms can then bond, and not every pair was tried. So the values that this is likeliest to change aren't given, and the others are for the structures that were found.", "The remaining notes are on the crystal's structure and ground state.", "Another structure of this formula, one built by analogy in space group Pbam, lies 5 meV per atom below the crystal."]}, "run_times": {"this_property": ["Our DFT code, r²SCAN single point, 5 runs: from 7 s (9 atoms, 72 k-points) to 39 s (72 atoms, 1 k-point, charged cell) on 4 vCPUs (Intel Xeon), summing to 2.5 min.", "Our DFT code, HSE06 single point with band energies (9 atoms, 36 k-points, bands at 3 k-points): 29 s on 16 vCPUs (AMD EPYC).", "Our DFT code, r²SCAN single point with band energies, 2 runs (9 atoms, 135 k-points): 6 s (bands at 4 k-points) and 21 s (bands at 18 k-points) on 4 vCPUs.", "Our DFT code, r²SCAN DFPT Γ-point phonons, permittivity and Born charges with their ground state (9 atoms, 72 k-points, further k-points of its own for the field's response): 19 s on 16 vCPUs (AMD EPYC).", "pydefect, finite-size charge corrections, 16 runs: 2 to 3 s each on 4 vCPUs, summing to 36 s.", "Its runs, timed or not, include those on the perfect crystal, and any on an element, but not those behind its hull of competing phases."]}}